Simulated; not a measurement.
{"property": "capture of carriers at a defect's level", "host": "wurtzite AlN", "formula": "AlN", "space_group": "P6_3mc", "defect": "Ca on a site of Al next to Ti on a site of Al", "symbol": "Ca_Al–Ti_Al", "level": "(-1/-2)", "series": ["Capture at the levels of Ca_Al–Ti_Al in wurtzite AlN", "Capture at the (-1/-2) level of Ca_Al in wurtzite AlN, alone and with a neighbouring defect", "Capture at the (-1/-2) level of Ti_Al in wurtzite AlN, alone and with a neighbouring defect"], "method": "Every value is calculated by DFT, and not measured, in our plane-wave PAW DFT code. Each is under its method's name: the screened hybrid HSE06; DD-r²SCAN, which is r²SCAN with a share of 1/ε∞ = 0.236 of unscreened exact exchange; the middle-range hybrid HISS; or plain r²SCAN, whose gap is too narrow. The cell has 160 sites, on r²SCAN's lattice, with one mean-value k-point and smooth cutoffs centred on 480 eV (HSE06 and HISS) and 510 eV (DD-r²SCAN and r²SCAN). Each charge's start came from a search of many sites, shapes and spins in r²SCAN and HSE06, on an earlier build. HSE06 relaxed those starts. To find two states that a downhill path joins, one charge's structure is then given the other charge and relaxed. Each method relaxed both states at those spins, and followed each along the line through the minima, with closed shells kept unpolarised. Lower electronic states were searched for at both minima's structures, and not at the other points. The points take a looser SCF tolerance than the default, which moved a test's energy by under 0.2 meV. Where the carrier leaves its orbital on the defect, the difference of the two curves is extended as a straight line. Levels have Kumagai and Oba's correction (Phys. Rev. B 89, 195205), and count from that method's own band edges. The ions beyond the cell are added, as a second vibration that a point charge displaces, to the relaxation energies, Huang–Rhys factors, light, barriers and cross-sections. Cross-sections follow Alkauskas, Yan and Van de Walle (Phys. Rev. B 90, 075202), on each method's anharmonic curves. All take HSE06's electron–phonon coupling with the bands within 26 meV of the edge, uncorrected for the cell's charge, and a point charge's Sommerfeld factor at HSE06's harmonic mean mass. That analysis is by our own code. There is no spin–orbit coupling, dispersion term, vibrational entropy or narrowing of the gap by vibrations.", "lab_check": {"result": "This kind missed most of the marks that were set before it was compared with measurements. Only its levels passed. The figures are HSE06's, mostly for Si, Ge and GaN, and no gate oxide or silicon nitride was checked.", "levels": "Passed in HSE06 and DD-r²SCAN, and missed in the other two. 55 of 57 were found, and missed by 0.13 eV on average (10% of the gap), and by up to 0.67. DD-r²SCAN's missed by 0.13, HISS's by 0.18 and r²SCAN's by 0.28. Differences within a host missed by 0.14 eV, which is 90% of their mean size, though those over 0.2 eV had the right sign in 93% of pairs. The only three in oxides (Ga₂O₃ and ZnO) were all about 0.4 eV too shallow (34 to 71% of their depth). HSE06's gaps of GaN and AlN are 8% too narrow, and the other hybrids' 5 to 16% too wide. Oxides' gaps may be further off.", "relaxation_energies": "Missed. 20 were too large by 0.17 eV on average (53% of the measured mean), as an offset and not a factor, and the other hybrids' were larger still. In GaN about 0.07 eV of that comes from how the measured ones are defined. Changes within a host were good to 28%, and those over 0.1 eV had the right sign in 96% of pairs. Ten phonon energies were 37% too low, largely as they leave out the ions beyond the cell.", "light": "Missed. All 16 energies were too low, by 0.45 eV on average (17%; DD-r²SCAN's missed by 12% and HISS's by 11%) and by up to 1.3 in ZnO, though changes over 0.2 eV within a host all had the right sign. Ten widths in GaN were within 11% on average, but their order was unreliable.", "cross_sections": "Missed badly. 30 of 44 got a value. The 16 that release under three times their relaxation energy were off by a median factor of 10, and by up to 10⁵. The other 14 were off by a median factor of about 6,000, and by up to 10¹⁰ or more, nearly all too low, as were all 7 at attractive centres.", "barriers": "Missed. The cross-sections' own had a value for only 11, which missed by 0.02 eV on average, or as much as their size. Of the 16 classical barriers on the curves, 8 were under 0.1 eV, and the rest were 0.12 to 2.3 eV. So a high barrier or a small cross-section here doesn't show that the real capture is slow."}, "known_error": "A random sample, of 69 levels of 25 defects, was repeated in HSE06 in a cell about twice as large, at one k-point. In gaps over 2 eV the levels moved by 0.3% of the gap on average, the relaxation energies by 1.5% of their mean and the barriers by 5% of theirs. In narrower gaps those were 1.3%, 7% and 27%, the last mostly in a few cases. Cross-sections typically moved under twofold, but at worst by over 10⁵ (in Ge). By the later, fuller set of those repeats, about one in nine distances between the minima, and one in seven Huang–Rhys factors, moved by 10% or more. Searching 26 crossings in all coordinates changed their barriers by about 20% of their mean, and lowered 5 by over 0.1 eV. In a small cell, VASP's HSE06 repeated 172 sums of the two relaxation energies to 0.3% of their mean in the wider gaps, and to 0.5% in the narrower. In one more it ended in another electronic state, and was 55% higher. A barrier that rests on an extended curve is rough. Searching 61 defects again, with three times the random moves, found a lower state at 7 of their 183 stable charges (4%).", "definitions": "Q is the mass-weighted distance along the straight line from the higher charge's minimum (x = 0) to the lower's (x = 1). A charge's relaxation energy is its energy at the other's structure above its own minimum. Its phonon energy is from the cell's curvature along Q about that minimum, and its Huang–Rhys factor counts the phonons in its relaxation. A barrier on the curves is the least classical energy at which the two states meet, with the carrier at its band's edge. Tunnelling or a crossing off the line can make a real activation energy far lower, and a repulsive centre's field adds to it. Marcus's is (released − λ)²/4λ, for the mean relaxation energy λ, where the two are within twofold. A capture is inverted if it releases more than the final charge's relaxation energy. Light's energies are vertical ones, between the level and that band's edge. They're given where they lie in the gap and both charges keep the carrier on the defect, and don't show that it glows. A width is at half height, for a Gaussian. It takes one vibration along the line for all those in the cell, and so is narrower than they would give wherever soft and stiff ones both take part. A cross-section is for direct capture by many phonons alone, into one final structure, and is the coefficient over √(3kT/m), with the density-of-states mass. It leaves out capture through excited or hydrogen-like states, other vibrations, Auger capture and light, so a real one can be far larger. The carrier is taken to be in its band, though many oxides trap holes by themselves. A host's atom between the sites, with an empty site beside it, has sometimes just swung aside by about 1 Å, with its bonds whole. A small v is a vacancy.", "notes_with_values_in_HSE06_unless_they_name_another_method": ["Some of these results are doubtful; see the notes after them."], "band_gap_eV": {"HSE06": 5.59, "DD-r²SCAN": 6.65, "HISS": 6.62, "r²SCAN": 4.91}, "level_above_valence_band_eV": {"HSE06": 5.48, "DD-r²SCAN": 5.94, "HISS": 5.91, "r²SCAN": 4.9}, "distance_between_the_minima_u½Å": {"HSE06": 1.74, "DD-r²SCAN": 1.57, "HISS": 1.5, "r²SCAN": 1.81}, "longest_move_of_an_atom_Å": {"HSE06": 0.16, "DD-r²SCAN": 0.13, "HISS": 0.12, "r²SCAN": 0.17}, "part_of_each_relaxation_energy_from_ions_beyond_the_cell_eV": 0.2, "states": [{"charge": -1, "net_spin_μB": 1, "structure_in_HSE06": "One Ca lies on a 4-fold site of Al, with 5 N at 2.18 to 2.93 Å. One Ti lies on a 4-fold site of Al, with 4 N at 1.90 to 2.05 Å. Those two atoms are 3.12 Å apart.", "relaxation_energy_eV": {"HSE06": 0.9, "DD-r²SCAN": 0.93, "HISS": 0.97, "r²SCAN": 0.84}, "phonon_energy_meV": {"HSE06": 45, "DD-r²SCAN": 52, "HISS": 56, "r²SCAN": 41}, "Huang_Rhys_factor": {"HSE06": 17.0, "DD-r²SCAN": 16.0, "HISS": 16.0, "r²SCAN": 17.0}}, {"charge": -2, "net_spin_μB": 2, "structure_in_HSE06": "One Ca lies on a 4-fold site of Al, with 4 N at 2.20 to 2.24 Å. One Ti lies on a 4-fold site of Al, with 4 N at 2.04 to 2.21 Å. Those two atoms are 2.93 Å apart.", "relaxation_energy_eV": {"HSE06": 0.79, "DD-r²SCAN": 0.84, "HISS": 0.89, "r²SCAN": 0.72}, "phonon_energy_meV": {"HSE06": 41, "DD-r²SCAN": 47, "HISS": 50, "r²SCAN": 38}, "Huang_Rhys_factor": {"HSE06": 16.0, "DD-r²SCAN": 16.0, "HISS": 16.0, "r²SCAN": 15.0}}], "electron_capture": {"reaction": "Ca_Al–Ti_Al(-1) + e⁻ → Ca_Al–Ti_Al(-2)", "centre": "repulsive", "energy_released_eV": {"HSE06": 0.11, "DD-r²SCAN": 0.71, "HISS": 0.7, "r²SCAN": 0.01}, "barrier_on_the_curves_eV": {"DD-r²SCAN": 0.01, "HISS": 0.01}, "Marcus's_barrier_eV": {"HSE06": 0.16, "DD-r²SCAN": 0.01, "HISS": 0.01, "r²SCAN": 0.19}, "absorbed_light_that_frees_the_carrier_eV": {"HSE06": 1.01, "DD-r²SCAN": 1.64, "HISS": 1.67, "r²SCAN": 0.85}, "doubts_on_the_cross_section": "With the coupling at Ca_Al–Ti_Al(-1) instead, HSE06 gives 2.5e-18 cm².", "direct_multiphonon_cross_section_at_300_K_cm²": {"HSE06": 7.6e-20, "DD-r²SCAN": 2.2e-17, "HISS": 1.6e-17, "r²SCAN": 1.6e-20}, "its_range_among_the_hybrids_in_decades": 2.5, "in_HSE06": {"coupling_eV_per_u½Å": 0.034, "coupling_taken_at": "Ca_Al–Ti_Al(-2)", "Sommerfeld_factor_at_300_K": 0.0077, "coefficient_at_300_K_cm³_per_s": 1.6e-12, "cross_section_cm²": {"150 K": 2e-21, "450 K": 4.9e-19}, "its_activation_energy_near_300_K_eV": 0.13}}, "hole_capture": {"reaction": "Ca_Al–Ti_Al(-2) + h⁺ → Ca_Al–Ti_Al(-1)", "centre": "attractive", "energy_released_eV": {"HSE06": 5.48, "DD-r²SCAN": 5.94, "HISS": 5.91, "r²SCAN": 4.9}, "barrier_rests_on_an_extended_curve_in": "HSE06, DD-r²SCAN, HISS and r²SCAN", "barrier_on_the_curves_eV": {"HSE06": "over 2.5", "DD-r²SCAN": "over 2.5", "HISS": "over 2.5", "r²SCAN": "over 2.5"}, "Marcus's_barrier_eV": {"HSE06": "over 2.5", "DD-r²SCAN": "over 2.5", "HISS": "over 2.5", "r²SCAN": "over 2.5"}, "emitted_light_eV": {"HSE06": 4.59, "DD-r²SCAN": 5.01, "HISS": 4.94, "r²SCAN": 4.06}, "its_width_at_0_K_eV": {"HSE06": 0.54, "DD-r²SCAN": 0.57, "HISS": 0.59, "r²SCAN": 0.52}, "doubts_on_the_cross_section": "In HSE06 the capture releases over three times its relaxation energy, where one vibration gives far too little, and other routes usually take over. An attractive centre often captures much faster through its hydrogen-like states.", "direct_multiphonon_cross_section_at_300_K_cm²": {"HSE06": "under 1e-24", "DD-r²SCAN": "under 1e-24", "HISS": "under 1e-24", "r²SCAN": "under 1e-24"}, "in_HSE06": {"coupling_eV_per_u½Å": 0.0088, "coupling_taken_at": "Ca_Al–Ti_Al(-1)", "Sommerfeld_factor_at_300_K": 32.0}}, "agreement_between_methods": {"the_level_lies": {"in the gap's upper half": "HSE06, DD-r²SCAN, HISS and r²SCAN"}, "the_lower_barrier_on_the_curves_is": {"the electron's": "HSE06, DD-r²SCAN, HISS and r²SCAN"}, "the_electron's_capture_is": {"not inverted": "HSE06, DD-r²SCAN, HISS and r²SCAN"}, "the_hole's_capture_is": {"inverted": "HSE06, DD-r²SCAN, HISS and r²SCAN"}, "range_of_λ_among_the_hybrids_as_percent_of_its_mean": 10}, "atoms_in_HSE06": {"orbital_that_takes_the_carrier": "By Löwdin's projections at x = 0.5 and one k-point, which can make like atoms differ, it has 76% on Ti1 (mostly d) and 5% on N1 (mostly p), and 1% on the half of the atoms that is furthest from the defect.", "bonds_and_near_distances_that_change_most_Å_from_-1_to_-2": ["N4–Ti1 2.052 → 2.208", "N1–Ti1 1.905 → 2.041", "N8–Ca1 2.928 → 3.045", "Al1–N9 1.924 → 1.993", "Al3–N1 1.838 → 1.790", "N1–Al2 1.838 → 1.790"], "columns": "atom | place at x = 0, in Å from the defect's middle | move to x = 1, in Å | moments at x = 0 and 1, in μB | Bader charges likewise", "nearest_atoms": ["Ca1 | 0.00 -0.91 -1.26 | 0.00 0.02 0.11 | 0.01 0.08 | 1.43 1.40", "Ti1 | 0.00 0.91 1.26 | 0.00 0.06 -0.14 | 0.82 1.45 | 1.81 1.47", "N1 | 0.00 -0.97 0.99 | 0.00 -0.09 0.09 | 0.00 0.04 | -2.17 -2.29", "N2 | -1.66 1.90 0.67 | -0.09 0.05 -0.03 | 0.02 0.04 | -2.34 -2.40", "N3 | 1.66 1.89 0.67 | 0.09 0.05 -0.03 | 0.02 0.04 | -2.34 -2.40", "N4 | 0.00 0.92 3.31 | 0.00 -0.01 0.01 | 0.03 0.04 | -2.35 -2.42", "N5 | -1.82 -1.94 -1.88 | 0.02 0.01 0.01 | 0.00 0.00 | -2.40 -2.40", "N6 | 1.82 -1.94 -1.88 | -0.02 0.01 0.01 | 0.00 0.00 | -2.40 -2.40", "N7 | 0.00 1.21 -1.83 | 0.00 0.02 0.02 | 0.00 0.01 | -2.40 -2.41", "N8 | 0.00 -0.88 -4.19 | 0.00 0.01 -0.01 | 0.00 0.00 | -2.48 -2.48", "Al1 | 0.00 -0.90 3.76 | 0.00 0.00 -0.10 | 0.01 0.01 | 2.49 2.49", "Al2 | -1.59 -1.82 1.36 | 0.00 -0.02 0.02 | 0.00 0.01 | 2.48 2.48", "Al3 | 1.59 -1.82 1.36 | 0.00 -0.02 0.02 | 0.00 0.01 | 2.48 2.48", "N9 | 0.00 -0.90 5.69 | 0.00 -0.01 -0.03 | 0.00 0.00 | -2.48 -2.48"]}, "curves_in_HSE06": {"columns": "x | Q in u½Å | the cell's energy in eV above its own minimum, of Ca_Al–Ti_Al(-1) | of Ca_Al–Ti_Al(-2). Brackets mark a point that the curve leaves out, as one charge's electrons are changing their state there or before it, and a dash one that wasn't obtained.", "points": ["-2.02 | -3.51 | 2.839 | –", "-1.34 | -2.32 | 1.311 | –", "-0.89 | -1.54 | 0.607 | (1.802)", "-0.44 | -0.76 | 0.146 | (1.148)", "0.00 | 0.00 | 0.000 | 0.589", "0.25 | 0.43 | 0.046 | 0.337", "0.50 | 0.87 | 0.180 | 0.151", "0.75 | 1.30 | 0.399 | 0.038", "1.00 | 1.74 | 0.697 | 0.000", "1.48 | 2.57 | (1.414) | 0.139", "2.00 | 3.48 | – | 0.593", "2.55 | 4.43 | – | 1.390", "3.14 | 5.45 | – | 2.589"]}, "host_crystal": {"primitive_cell_Å": ["3.1071 0.0000 0.0000", "-1.5536 2.6908 0.0000", "0.0000 0.0000 4.9789"], "supercell_matrix": [[-4, 0, 0], [1, -2, 2], [2, 5, 0]], "nearest_image_Å": 12.4, "means_over_directions_in_r²SCAN": {"optical_permittivity": 4.24, "static_permittivity": 8.23, "mean_longitudinal_optical_phonon_meV": 113}, "masses_of_one_band_and_valley_in_HSE06": {"electron": {"density_of_states": 0.3, "harmonic_mean": 0.3}, "hole": {"density_of_states": 1.6, "harmonic_mean": 0.64}}}, "notes_on_the_results": {"notes_with_values_in_HSE06_unless_they_name_another_method": ["In the search for starts this pair at -2 lay above its separated parts at every Fermi level, so there it isn't bound, and would last only while they can't move."]}, "run_times": ["HSE06 relaxation and search for lower electronic states in our DFT code, 3 runs (160 atoms): 23 to 40 s each on one H100.", "HSE06 in our DFT code: both charges' relaxations, the points of both curves, and the searches for lower electronic states (160 atoms): 168 s on one H100.", "HSE06 relaxation of the perfect supercell, and band edges in the primitive cell, in our DFT code (160 atoms): 16 s on one H200.", "HSE06 electron–phonon couplings with the band edges in our DFT code (160 atoms): 110 s on one H100.", "DD-r²SCAN in our DFT code: both charges' relaxations, the points of both curves, and the searches for lower electronic states (160 atoms): 284 s on one H100.", "DD-r²SCAN relaxation of the perfect supercell, and band edges in the primitive cell, in our DFT code (160 atoms): 17 s on one H200.", "HISS in our DFT code: both charges' relaxations, the points of both curves, and the searches for lower electronic states (160 atoms): 284 s on one H100.", "HISS relaxation of the perfect supercell, and band edges in the primitive cell, in our DFT code (160 atoms): 34 s on one H200.", "r²SCAN in our DFT code: both charges' relaxations, the points of both curves, and the searches for lower electronic states (160 atoms): 703 s on 32 vCPUs (AMD EPYC 9755).", "r²SCAN relaxation of the perfect supercell, and band edges in the primitive cell, in our DFT code (160 atoms): 12 s on one H200."]}